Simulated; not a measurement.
{"formula": "Y4Ni3Pt", "space_group": "Pm", "property": "surface energy and work function", "of": {"face": "(1 0 1)", "terminations": ["Y, with Y at 1.15 Å, Ni at 1.29 Å and Pt at 1.56 Å beneath it as cut", "Y, with Y at 1.12 Å, Ni at 1.30 Å and Ni at 1.53 Å beneath it as cut"]}, "method": {"name": "r²SCAN on a slab", "program": "dft", "known_error": "In our r²SCAN tests, work functions were 0.2 eV too low on average and up to 0.7 (37 faces of 16 crystals), and five elements' mean surface energies within 21% of measurement; compounds' are untested."}, "notes": ["The slab has no spin, so any moment that Ni would take up at the face is left out.", "The surface stress is rough: in our test on one face of a metal, it went from 0.8 to 1.9 N/m with the mesh and the thickness.", "The cut breaks 21.1 Y–Y (3.61 to 3.66 Å), 13.2 Y–Ni (2.93 to 3.04 Å) and 7.9 Y–Pt (2.94 Å) bonds per nm², for the two new faces together.", "The slab's two sides differ, so its energy and stress are their means, and any pair of numbers is in the order of the terminations.", "The slab is bare and stoichiometric. A learned potential (PET-OMat) chose its cut and starting positions, from which r²SCAN relaxed it, with its middle held. A reconstruction may have been missed, and no other thickness was tried.", "The values leave out spin–orbit coupling."], "values": {"mean_surface_energy_J_per_m2": 1.23, "work_function_eV": [2.64, 2.62], "mean_tensile_surface_stress_averaged_over_directions_N_per_m": 1.5, "outer_atoms_move_out_from_slab_middle_A": [{"Y": -0.22}, {"Y": -0.24}]}, "structure": {"cell": {"a": 5.499, "b": 4.189, "c": 7.177, "beta": 89.97}, "sites": [["Y", "1a", 0, 0, 0], ["Y", "1a", 0.2354, 0, 0.5078], ["Y", "1b", 0.4976, 0.5, 0.1418], ["Y", "1b", 0.7301, 0.5, 0.6455], ["Ni", "1a", 0.4849, 0, 0.8588], ["Ni", "1a", 0.7277, 0, 0.3664], ["Ni", "1b", 0.25, 0.5, 0.7906], ["Pt", "1b", -0.002, 0.5, 0.2848]], "relaxed_in": "r²SCAN", "starting_structure": "a calculated one from the Open Quantum Materials Database", "slab": {"atoms": 24, "thickness_A": 13.1, "surface_cell": {"a": 4.19, "b": 9.04, "gamma": 90.0}}}, "ground_state": {"method": "r²SCAN", "program": "dft", "energy_above_hull_meV_per_atom": 1, "magnetic_order": "none"}, "notes_on_the_results": {"notes": ["Another cut of this face gives 1.28 J/m², as the mean of its two sides."]}, "run_times": {"this_property": ["The learned potential PET-OMat, first guess at the structure, which DFT may not use (8 atoms): 8 s on 4 vCPUs (AMD EPYC).", "The learned potential PET-OMat, screening and relaxations of candidate slabs, 3 runs (at most 112 atoms): from 47 s (1 face) to 5.1 min (15 faces) on 16 vCPUs (AMD EPYC), summing to 6.7 min.", "r²SCAN relaxation in a fixed cell, 6 runs (cell with vacuum): from 35 s (16 atoms, 63 k-points, 5 steps) to 5.4 min (48 atoms, 27 k-points, 5 steps) on 16 vCPUs (Intel Xeon), summing to 13 min.", "r²SCAN single point, 11 runs: from 22 s (8 atoms, 1,248 k-points) to 2.6 min (48 atoms, 52 k-points, cell with vacuum) on 16 vCPUs, summing to 14 min.", "Together these used 9.1 vCPU-hours.", "These runs were for 6 cuts of its faces together."]}}